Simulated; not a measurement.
{"formula": "Ga4SnSe7", "space_group": "Pc", "property": "the gap in a hybrid whose share of exact exchange follows the crystal's screening", "method": {"name": "a dielectric-dependent hybrid, starting from the crystal as relaxed in r²SCAN+rVV10", "program": "dft", "run_in": "DD-r²SCANH with spin–orbit coupling", "in_general": "DD-r²SCANH is r²SCAN with a share 1/ε∞ of exact exchange at every range. Elements beyond Ni bring spin–orbit coupling, except beside some lanthanides. Zero-point motion, narrowing wide gaps by up to 1 eV, is omitted. Allowing for both, over 39 solids (Riemelmoser et al., 2026, Nat. Commun. 17, 8323) its mean error was 0.1 eV for gaps under 4.5 eV and 0.4 above. HSE06 rivals it only below 2 eV. The DFT code gives the permittivity and the levels, and our own scripts find the band edges among them.", "caveats": ["This hybrid has no fitted number, but its authors chose r²SCAN as its base by agreement with measured band gaps, and this crystal may have been among those compared."]}, "structure": {"cell": {"a": 7.592, "b": 6.676, "c": 13.044, "beta": 106.78}, "sites": [["Ga", "2a", 0, 0.0614, 0], ["Ga", "2a", 0.2489, 0.4238, 0.5076], ["Ga", "2a", 0.3726, 0.2476, 0.2429], ["Ga", "2a", 0.5031, 0.073, 0.0028], ["Sn", "2a", 0.847, 0.3685, 0.1936], ["Se", "2a", 0.0909, 0.0583, 0.194], ["Se", "2a", 0.2115, 0.2444, 0.9232], ["Se", "2a", 0.3727, 0.413, 0.695], ["Se", "2a", 0.487, 0.2683, 0.4393], ["Se", "2a", 0.6096, 0.0537, 0.1965], ["Se", "2a", 0.7293, 0.2676, 0.9535], ["Se", "2a", 0.9539, 0.2745, 0.4344]], "relaxed_in": "r²SCAN+rVV10", "starting_structure": "a measured one from the Crystallography Open Database"}, "values": {"band_gap_by_DD-r²SCANH_in_eV": 2.93, "excess_of_the_least_direct_gap_over_the_band_gap_by_DD-r²SCANH_in_eV": 0.05, "electronic_permittivity_by_r²SCAN": 6.81}, "notes_on_the_results": {"notes": ["The DFT code calculated the crystal as relaxed in r²SCAN+rVV10, with no atom moved, in the dielectric-dependent hybrid DD-r²SCANH, which here is r²SCAN with 14.7% exact exchange at every range.", "That share is the inverse of the electronic permittivity, which by perturbation theory in r²SCAN is 6.81, the mean of the principal values 6.43, 6.96 and 7.03.", "Band gap in DD-r²SCANH, with spin–orbit coupling: 2.93 eV, indirect, from a point near k = (0.42, 0, −0.17) to Γ. The least direct gap is 2.97 eV, at Γ. Without the coupling the band gap is 2.95 eV. The change that the coupling makes was found on a coarser k-mesh. Here k is in the reciprocal axes of the conventional cell."]}, "run_times": {"this_calculation": ["r²SCAN DFPT permittivity and Born charges with their ground state (24 atoms, 24 k-points, further k-points of its own for the field's response): 4.6 min on 16 vCPUs (AMD EPYC).", "r²SCAN-based global hybrid single point with band energies (24 atoms, 18 k-points, bands at 8 k-points): 6.7 min on 32 vCPUs (AMD EPYC).", "r²SCAN-based global hybrid single point with band energies (24 atoms, 9 k-points, bands at 9 k-points): 6.6 min on 16 vCPUs (AMD EPYC).", "r²SCAN+SOC single point with band energies (24 atoms, 12 k-points, with a search for the band edges over many further k-points): 46 s on 16 vCPUs (AMD EPYC).", "r²SCAN-based global hybrid+SOC single point with band energies (24 atoms, 9 k-points, bands at 2 k-points): 91 min on 8 vCPUs (Intel Xeon).", "Together these used 19 vCPU-hours."]}}